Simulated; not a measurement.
{"formula": "Hg4Te3S", "space_group": "P-4m2", "property": "band gap", "method": {"name": "HSE06, without phonons or spin–orbit coupling, but for the values that name the coupling", "program": "dft", "known_error": "In our tests HSE06 closed several narrow gaps, of up to 0.3 eV, and an optical one of 0.75 eV. A zero can also be false where the real crystal has a lower symmetry."}, "notes": ["The calculation keeps the crystal's symmetry, so it could miss a gap that needs orbitals or charges to order, or atoms to pair."], "caution": "The crystal's structure or ground state is in some doubt; see the notes after the results.", "structure": {"cell": {"a": 4.52, "c": 12.645}, "sites": [["Hg", "2g", 0, 0.5, 0.1328], ["Hg", "2g", 0, 0.5, 0.6036], ["Te", "1a", 0, 0, 0], ["Te", "2f", 0.5, 0.5, 0.2648], ["S", "1d", 0, 0, 0.5]], "relaxed_in": "r²SCAN+rVV10", "starting_structure": "a calculated one, made by putting other elements into a structure from the Materials Project or the Crystallography Open Database and relaxing it with the learned potential PET-OMat"}, "values": {"band_gap_eV": 0.0, "band_gap_with_spin_orbit_eV": 0.0}, "ground_state": {"method": "r²SCAN+rVV10", "program": "dft", "energy_above_hull_meV_per_atom": 30, "band_gap_eV": 0.0, "band_gap_with_spin_orbit_eV": 0.0, "magnetic_order": "none"}, "notes_on_the_results": {"notes": ["The bands touch, cross or nearly do, so any gap is under 0.05 eV.", "The band edges aren't followed once the gap has closed, so how far the bands overlap or have crossed is unknown.", "When HSE06 is made self-consistent with spin–orbit coupling, any gap is still under 0.05 eV.", "The remaining notes are on the crystal's structure and ground state.", "The ground state's bands, in r²SCAN+rVV10, touch or overlap only slightly, and that functional can close a real gap."]}, "run_times": {"this_property": ["HSE06 single point with band energies (8 atoms, 72 k-points, bands at 1 k-point): 85 s on 16 vCPUs (AMD EPYC).", "HSE06+SOC single point with band energies (8 atoms, 72 k-points, bands at 1 k-point): 6.1 min on 32 vCPUs (AMD EPYC).", "Together these used 3.6 vCPU-hours."]}}